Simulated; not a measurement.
{"formula": "Co3Al3Si", "space_group": "R-3m", "property": "relaxed structure and formation energy", "method": {"name": "r²SCAN", "program": "dft", "known_error": "On magnetic metals in our tests, it missed measured formation enthalpies by 0.08 eV per atom and volumes by 2% on average. Its competing phases and elements may have used one too. Put on one zero, their energies agreed within 0.13 meV per atom in nine of ten, but about one magnetic run in fifty ended in another state."}, "notes": ["A learned potential took the relaxation's first steps, and DFT finished it. No distortion of lower symmetry was looked for, except any that an order of spins or orbitals brings, so the crystal may be unstable against one.", "The hull is built from a list of measured and predicted phases of these elements, in the same method. Most of those were relaxed by a learned potential and then loosely by DFT, which in a few left the potential's cell as it was.", "In our tests the cohesive energies of 22 transition metals missed by 0.4 eV per atom on average, and a compound carries its elements' errors in proportion.", "The states at the Fermi level are averaged over about 0.1 eV.", "The formation energy is relative to ferromagnetic fcc Co (lower in r²SCAN than its usual form), fcc Al and diamond Si.", "Our list of phases has no other structure of this formula, so none was compared.", "r²SCAN puts the magnetic metals Cr, Fe and Co too low in energy beside many of their compounds, so one that has been made can seem unstable, most of all where that element is among its competing phases. In our tests, the formation energies of CoSb, Co₂P, Zr₂Co, HfCo₂, FeGe, FeSi and Cr₃Si lay about 0.1 to 0.2 eV per atom above measured ones, but those of Pt's alloys with Cr or Fe (CrPt₃, FePt, FePt₃ and Fe₃Pt) lay about as far below.", "r²SCAN can give a metal moments that are too large, or that the real one lacks, and can choose the wrong order."], "values": {"formation_energy_eV_per_atom": -0.406, "energy_above_hull_meV_per_atom": 93, "cohesive_energy_eV_per_atom": 4.64, "band_gap_eV": 0.0, "states_at_fermi_level_per_eV_per_atom": 0.36, "unenhanced_sommerfeld_coefficient_mJ_per_K2_per_mol_of_atoms": 0.85, "density_g_per_cm3": 5.47, "volume_Å3_per_atom": 12.4, "magnetic_order": "ferromagnetic", "kind_of_order_is_decided_in_this_method": true, "net_moment_μB_per_formula_unit": 1.4, "dimensions_of_bonding": 3, "is_polar": false, "nearest_neighbours_Å": {"Co–Al": 2.4, "Co–Si": 2.4}, "neighbours": {"Co": "6 Al (4 at 2.40 and 2 at 2.45 Å), 2 Si at 2.40 Å and 4 Co at 2.79 Å [distorted cuboctahedron]", "Al": "6 Co (4 at 2.40 and 2 at 2.45 Å), 4 Al at 2.79 Å and 2 Si at 2.79 Å", "Si": "6 Co at 2.40 Å and 6 Al at 2.79 Å"}, "lowest_mixture_of_other_formulas": [{"formula": "Co6Al5Si", "space_group": "Cmmm", "share_of_atoms": 0.536, "formation_energy_eV_per_atom": -0.538, "structure_is_from": "Alexandria"}, {"formula": "Co2Al3Si", "space_group": "Fd-3m", "share_of_atoms": 0.375, "formation_energy_eV_per_atom": -0.447, "structure_is_by_analogy": true}, {"formula": "Co2AlSi2", "space_group": "P3m1", "share_of_atoms": 0.089, "formation_energy_eV_per_atom": -0.483, "structure_is_from": "our own calculations"}], "energy_above_that_mixture_meV_per_atom": 93}, "structure": {"cell": {"a": 7.826, "c": 4.91}, "sites": [["Co", "9d", 0.5, 0, 0.5], ["Al", "9e", 0.5, 0, 0], ["Si", "3a", 0, 0, 0]], "relaxed_in": "r²SCAN", "before_relaxation": {"source": "a calculated one from the Alexandria database", "space_group": "R-3m", "cell": {"a": 7.881, "c": 4.956}, "sites": [["Co", "9d", 0.5, 0, 0.5], ["Al", "9e", 0.5, 0, 0], ["Si", "3a", 0, 0, 0]]}}, "run_times": {"relaxation_and_ground_state": ["The learned potential PET-OMat, first guess at the structure, which DFT may not use (7 atoms): 9 s on 4 vCPUs (Intel Xeon).", "r²SCAN single point, 13 runs: from 4 s (7 atoms, 448 k-points, light settings) to 1.8 min (14 atoms, 256 k-points, spin-polarised, light settings) on 4 vCPUs, summing to 6.6 min.", "r²SCAN single point, 2 runs (spin-polarised): 7 s (7 atoms, 12×12×12 k-mesh) and 85 s (28 atoms, 432 k-points) on 16 vCPUs (AMD EPYC).", "r²SCAN single point (14 atoms, 864 k-points, spin-polarised): 4 s on one H100 GPU.", "r²SCAN relaxation, 2 runs (7 atoms, spin-polarised): 11 s (8×8×8 k-mesh, 5 steps) and 21 s (10×10×10 k-mesh, 4 steps) on 4 vCPUs.", "r²SCAN relaxation, 2 runs (spin-polarised): 4 s (14 atoms, 256 k-points, 5 steps) and 4 s (28 atoms, 120 k-points, 4 steps) on one H100 GPU.", "r²SCAN relaxation (7 atoms, 12×12×12 k-mesh, spin-polarised, 4 steps): 7 s on 16 vCPUs (AMD EPYC).", "r²SCAN single point with band energies (7 atoms, 12×12×12 k-mesh, bands at 288 k-points, spin-polarised): 55 s on 4 vCPUs (Intel Xeon 6975P-C).", "Together these used 59 vCPU-minutes and 12 s of an H100."]}}